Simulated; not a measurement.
{"formula": "ThAu2In", "space_group": "Fm-3m", "property": "surface energy and work function", "of": {"face": "(1 0 0)", "termination": "half a plane of Au, with ThIn at 1.79 Å beneath it as cut"}, "method": {"name": "r²SCAN on a slab", "program": "dft", "known_error": "In our r²SCAN tests, work functions were 0.2 eV too low on average and up to 0.7 (37 faces of 16 crystals), and five elements' mean surface energies within 21% of measurement; compounds' are untested."}, "notes": ["The surface stress is rough: in our test on one face of a metal, it went from 0.8 to 1.9 N/m with the mesh and the thickness.", "The cut leaves half of one plane on each side, and a face that ends in a whole plane can have very different values.", "The cut breaks 23.5 Au–Au (3.57 Å), 15.7 Au–In (3.09 Å), 15.7 Th–Au (3.09 Å) and 7.8 Th–In (3.57 Å) bonds per nm², for the two new faces together.", "The slab is bare and stoichiometric. A learned potential (PET-OMat) chose its cut and starting positions, from which r²SCAN relaxed it. A reconstruction may have been missed, and no other thickness was tried.", "The values leave out spin–orbit coupling."], "structure": {"cell": {"a": 7.145}, "sites": [["Th", "4a", 0, 0, 0], ["Au", "8c", 0.25, 0.25, 0.25], ["In", "4b", 0.5, 0.5, 0.5]], "relaxed_in": "r²SCAN", "starting_structure": "a measured one from the Crystallography Open Database", "slab": {"atoms": 16, "thickness_A": 14.3, "surface_cell": {"a": 5.05, "b": 5.05, "gamma": 90.0}}}, "values": {"surface_energy_J_per_m2": 1.2, "work_function_eV": 4.31, "tensile_surface_stress_averaged_over_directions_N_per_m": 0.3, "outer_atoms_move_out_from_slab_middle_A": {"Au": -0.33}}, "ground_state": {"method": "r²SCAN", "program": "dft", "energy_above_hull_meV_per_atom": 0, "magnetic_order": "none"}, "notes_on_the_results": {"notes": ["Another cut of this face gives 1.23 J/m², as the mean of its two sides."]}, "run_times": {"this_property": ["The learned potential PET-OMat, first guess at the structure, which DFT may not use (4 atoms): 8 s on 4 vCPUs (AMD EPYC).", "The learned potential PET-OMat, screening and relaxations of candidate slabs, 3 runs (at most 112 atoms): from 26 s (1 face) to 83 s (8 faces) on 16 vCPUs, summing to 2.3 min.", "r²SCAN relaxation in a fixed cell (24 atoms, 48 k-points, cell with vacuum, 7 steps): 5 s on one H100 GPU.", "r²SCAN relaxation in a fixed cell, 4 runs (cell with vacuum): from 19 s (16 atoms, 64 k-points, 5 steps) to 63 s (32 atoms, 40 k-points, 7 steps) on 16 vCPUs (AMD EPYC), summing to 2.1 min.", "r²SCAN single point, 5 runs: from 31 s (4 atoms, 1,936 k-points) to 3.3 min (24 atoms, 88 k-points, cell with vacuum) on 4 vCPUs (Intel Xeon), summing to 6.8 min.", "r²SCAN single point, 4 runs: from 15 s (16 atoms, 121 k-points, cell with vacuum) to 35 s (32 atoms, 77 k-points, cell with vacuum) on 16 vCPUs (AMD EPYC), summing to 95 s.", "Together these used 2.1 vCPU-hours and 5 s of an H100.", "These runs were for 5 cuts of its faces together."]}}